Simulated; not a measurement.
{"formula": "RbScVCl6", "space_group": "P-31c", "property": "Bader charges", "method": {"name": "r²SCAN+U+rVV10 (U = 1 eV on V), with Bader's analysis of the density", "program": "our DFT code", "known_error": "In our tests on over 100 crystals, our DFT code's and VASP's mean charges of an element differed by 0.01 e in the median, and by about 0.3 e at most, in perchlorates, where our DFT code's match a calculation with all the electrons."}, "notes": ["A Bader charge is not an oxidation state: in a salt it's usually smaller, and in an alloy it also counts how the atoms share the space.", "Our own script averages the atoms' charges, and gives any maximum of the density on a bond between two like atoms of a non-metal or metalloid to those atoms.", "The remaining notes are on the crystal's structure and ground state.", "In our tests on five chlorides and bromides, the gap in r²SCAN with a U was up to 1.5 eV too narrow.", "r²SCAN+U+rVV10 can choose the wrong magnetic order, or give one to a crystal that really has none."], "caution": "The crystal's structure or ground state is in some doubt; see the notes after the results.", "values": {"mean_charges_e": {"Rb": 0.89, "Sc": 2.02, "V": 1.45, "Cl": -0.73}, "mean_basin_volumes_Å3": {"Rb": 28.3, "Sc": 9.6, "V": 11.3, "Cl": 31.6}}, "structure": {"cell": {"a": 6.41, "c": 14.643}, "sites": [["Rb", "2b", 0, 0, 0], ["Sc", "2c", "1/3", "2/3", 0.25], ["V", "2d", "2/3", "1/3", 0.25], ["Cl", "12i", -0.0002, 0.364, 0.6527]], "relaxed_in": "r²SCAN+U+rVV10 (U = 1 eV on V)", "starting_structure": "a calculated one from the Alexandria database"}, "ground_state": {"method": "r²SCAN+U+rVV10", "program": "our DFT code", "energy_above_hull_meV_per_atom": 23, "magnetic_order": "ferromagnetic", "kind_of_order_is_decided_in_this_method": false}, "notes_on_the_results": {"notes": ["The basins leave out 8% of the cell, where the density is under 0.001 electrons per bohr³.", "The remaining notes are on the crystal's structure and ground state.", "The magnetic order is undecided, since the lowest states are too close to rank with confidence."]}, "run_times": {"this_property": ["Our DFT code, r²SCAN+U+rVV10 single point with Bader charges (18 atoms, 108 k-points, spin-polarised): 24 s on 16 vCPUs (AMD EPYC)."]}}